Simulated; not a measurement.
{"formula": "Cs2RbSiF7", "space_group": "Cmmm", "property": "Bader charges", "method": {"name": "r²SCAN, with Bader's analysis of the density", "program": "our DFT code", "known_error": "In our tests on over 100 crystals, our DFT code's and VASP's mean charges of an element differed by 0.01 e in the median, and by about 0.3 e at most, in perchlorates, where our DFT code's match a calculation with all the electrons."}, "notes": ["A Bader charge is not an oxidation state: in a salt it's usually smaller, and in an alloy it also counts how the atoms share the space.", "Our own script averages the atoms' charges, and gives any maximum of the density on a bond between two like atoms of a non-metal or metalloid to those atoms.", "The remaining notes are on the crystal's structure and ground state.", "The gap of a halide in r²SCAN is typically 25 to 35% too narrow, by our tests."], "values": {"mean_charges_e": {"Cs": 0.93, "Rb": 0.92, "Si": 3.41, "F": -0.88}, "mean_basin_volumes_Å3": {"Cs": 33.5, "Rb": 26.1, "Si": 2.3, "F": 15.0}}, "structure": {"cell": {"a": 11.428, "b": 11.654, "c": 6.024}, "sites": [["Cs", "4e", 0.25, 0.25, 0], ["Cs", "4j", 0, 0.1936, 0.5], ["Rb", "4h", 0.3062, 0, 0.5], ["Si", "2a", 0, 0, 0], ["Si", "2b", 0.5, 0, 0], ["F", "4f", 0.25, 0.25, 0.5], ["F", "4g", 0.3518, 0, 0], ["F", "4i", 0, 0.1452, 0], ["F", "8n", 0, 0.3977, 0.2012], ["F", "8o", 0.1053, 0, 0.2001]], "relaxed_in": "r²SCAN", "starting_structure": "a calculated one from the Materials Project"}, "ground_state": {"method": "r²SCAN", "program": "our DFT code", "energy_above_hull_meV_per_atom": 5, "magnetic_order": "none"}, "run_times": {"this_property": ["Our DFT code, r²SCAN single point with Bader charges (22 atoms, 96 k-points): 18 s on 4 vCPUs (AMD EPYC)."]}}